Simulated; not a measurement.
{"formula": "ZrIrBi", "space_group": "F-43m", "property": "piezoelectric response", "method": {"name": "r²SCAN, from the Berry phases and stresses of strained cells, the Born charges and the vibrations at Γ, at 0 K", "program": "dft", "known_error": "In our tests of r²SCAN on three crystals like wurtzite, d₃₃ was 2 to 20% from the measured one, and a soft crystal's coefficients, or those whose electrons' and atoms' parts largely cancel, can be much further off."}, "notes": ["The coefficients are the independent ones of one domain, in Voigt's notation, with x along a and y in the plane of a and b. e is for a held strain, and d for a free crystal. Both change sign in the inverted crystal.", "The values leave out spin–orbit coupling.", "The remaining notes are on the crystal's structure and ground state.", "Without spin–orbit coupling, the gap in r²SCAN of a compound of Pb, Bi or Po can be far wider than the real one, as it is in PbTe and Bi₂Te₃.", "With spin–orbit coupling a gap in r²SCAN is usually too narrow, so it needn't be nearer the real one than the gap without."], "structure": {"cell": {"a": 6.443}, "sites": [["Zr", "4a", 0, 0, 0], ["Ir", "4c", 0.25, 0.25, 0.25], ["Bi", "4b", 0.5, 0.5, 0.5]], "relaxed_in": "r²SCAN", "starting_structure": "a calculated one, made by putting other elements into a structure from the Materials Project or the Crystallography Open Database and relaxing it with the learned potential PET-OMat"}, "values": {"largest_longitudinal_e_C_per_m2": 0.55, "largest_longitudinal_d_pC_per_N": 4.4, "largest_shear_d_pC_per_N": 7.7, "size_of_hydrostatic_d_pC_per_N": 0.0, "largest_longitudinal_g_mV_m_per_N": 20.0, "largest_thickness_coupling_k2_percent": 0.6, "largest_shear_thickness_coupling_k2_percent": 1.6, "largest_clamped_film_e31f_C_per_m2": 0.57, "largest_harvesting_figure_GPa": 1.5, "e_C_per_m2": {"e14": -0.47}, "d_pC_per_N": {"d14": -7.7}, "elastic_constants_GPa": {"C11": 233, "C12": 103, "C44": 61.7}}, "ground_state": {"method": "r²SCAN", "program": "dft", "energy_above_hull_meV_per_atom": 0, "magnetic_order": "none"}, "notes_on_the_results": {"notes": ["The longitudinal e is largest in size along [111], at −0.55 C/m². Of that, −0.02 comes from the electrons with the atoms held, and −0.53 from the atoms' shifts, to which the vibration at 147 cm⁻¹ (55% Bi and 42% Ir, by kinetic energy) gives −0.76.", "A plate's most nearly longitudinal thickness vibration has a coupling k² of up to 0.6%, with the plate's normal along [111]. Along it, the static permittivity with the cell held is 24.6, and the stiffness against stretching is 229 GPa. A shear thickness vibration's k² is up to 1.6%, with the normal along [110]. Its motion is along (x, y, z) = (0.00, 0.00, 1.00), with an e of 0.47 C/m² in size and a stiffness at zero field of 61.7 GPa. The static permittivity along that normal is 24.6.", "In a film that its substrate holds in the plane, the transverse coefficient e₃₁,f, which is the charge on its faces for a stretch in the plane, is up to 0.57 C/m² in size, with the film's normal along (x, y, z) = (0.45, 0.45, 0.77). With that normal, e₃₁,f is +0.57 C/m² for a stretch along (x, y, z) = (0.71, −0.71, 0.00), against +0.29 for one across that. Of the +0.57, +0.02 comes from the electrons with the atoms held, and +0.55 from the atoms' shifts, to which the vibration at 147 cm⁻¹ (55% Bi and 42% Ir, by kinetic energy) gives +0.80. The harvesting figure e₃₁,f²/ε is up to 1.5 GPa, with the normal along (x, y, z) = (0.45, 0.45, 0.77), where the film's relative permittivity is 24.7.", "In size, the largest longitudinal d is 4.4 pC/N, along [111]. The largest voltage coefficient g of a plate with electrodes on its faces, which is d over the free crystal's permittivity, both along its normal, is 20.0 mV m/N, along [111]. The largest shear coefficient of any cut is 7.7 pC/N in size, with the field along [001], and the shear in the plane normal to the field. The crystal isn't polar, so an equal pressure on all sides gives no polarisation."]}, "run_times": {"this_property": ["r²SCAN DFPT Γ-point phonons, permittivity and Born charges with their ground state (3 atoms, 8×8×8 k-mesh, further k-points of its own for the field's response): 36 s on 4 vCPUs (AMD EPYC).", "r²SCAN single point with Berry-phase polarisation, 3 runs (3 atoms, 10×10×10 k-mesh): 7 to 14 s each on 4 vCPUs (AMD EPYC), summing to 35 s.", "Together these used 4.7 vCPU-minutes."]}}